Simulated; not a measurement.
{"formula": "SrSnV2O8", "space_group": "C2/c", "property": "point defect", "of": {"defect": "Mo on V's site"}, "method": {"name": "HSE06 supercell at one k-point, with the atoms held where r²SCAN left them after a search in PBEsol, and corrected for its size", "program": "VASP 6.6.1, with our DFT code for the band gap and the permittivities, and pydefect 0.10.1 for the correction"}, "notes": ["Charges from +1 to −1 were calculated, in a supercell of 96 atoms whose images lie 10.3 Å apart. There, at one mean-value k-point, away from Γ, VASP relaxed eleven defect structures with PBEsol, and then, with r²SCAN, the best at each charge that the defect held. A relaxation stops, often at its first step in the second functional, once it is predicted to gain under 4 meV more in the first or 8 meV in the second, and that gain is counted. One that runs out of steps may have up to 50 meV left. The size correction (after Kumagai and Oba) uses a static permittivity of 7.3 to 10.4 by axis.", "Where Mo has a partly filled d or f shell, its levels are less sure, since its structures and spins come from semilocal functionals, and a hybrid too can misplace such a shell.", "Each charge's spin was chosen at a k-point that splits degenerate levels, and in PBEsol unless another came close there, so a higher one may be the true one. Only the nearest neighbours are listed, so longer bonds may be left out.", "The remaining notes are on the crystal's structure and ground state.", "In our tests on thirteen oxides of pentavalent V, the gap in r²SCAN was from 13% narrower than the measured one to 30% wider, and more often wider."], "caution": "Some of these results are doubtful; see the notes after them.", "values": {"host_band_gap_eV": 4.86, "stable_charges": [1, 0, -1], "transition_levels": [{"charges": "+1/0", "above_valence_band_eV": 4.15, "below_conduction_band_eV": 0.71}, {"charges": "0/-1", "above_valence_band_eV": 4.47, "below_conduction_band_eV": 0.39}]}, "structure": {"cell": {"a": 16.718, "b": 5.669, "c": 8.583, "beta": 118.91}, "sites": [["Sr", "4e", 0, 0.6724, 0.25], ["Sn", "4c", 0.25, 0.25, 0], ["V", "8f", 0.1404, 0.2327, 0.2611], ["O", "8f", 0.0396, 0.2804, 0.087], ["O", "8f", 0.1375, 0.0408, 0.8557], ["O", "8f", 0.1589, 0.4722, 0.4033], ["O", "8f", 0.2254, 0.2254, 0.2083]], "relaxed_in": "r²SCAN", "starting_structure": "a guess, made by putting other elements into another crystal's structure, and relaxing or resizing it with learned potentials"}, "ground_state": {"method": "r²SCAN", "program": "our DFT code", "energy_above_hull_meV_per_atom": 0, "magnetic_order": "none"}, "notes_on_the_results": {"notes": ["VASP then ran HSE06 on three of the defect's structures and on the perfect cell, with the atoms held. Those are the states that were stable in r²SCAN or might become so, with any other spin that lay lowest in PBEsol but that neither of the two could hold, and the hybrid hasn't tested any other charge. The valence-band top is the perfect cell's highest level, moved by r²SCAN's step from its k-point to the true top, and the gap of 4.9 eV is HSE06's by our DFT code. These values leave out spin–orbit coupling, which hardly changes the ground state's gap.", "As the Fermi level rises through the gap, the defect's charge goes from +1 to 0, then −1. (+1/0) lies 4.15 eV above the valence-band top and 0.71 eV below the conduction-band bottom. (0/−1) lies 4.47 eV above the valence-band top and 0.39 eV below the conduction-band bottom.", "Counting from the valence-band top, the study from r²SCAN's energies, in the same gap, has (+1/0) at 4.05 eV; (0/−1) at 4.46 eV.", "At a charge of +1, it has 4 O at 1.71 to 1.80 Å, where V had 4 O at 1.65 to 1.76 Å. At a charge of 0, with one unpaired electron and 70% of the atoms' spin on one Mo, it has 4 O at 1.74 to 1.84 Å, where V had 4 O at 1.65 to 1.76 Å. At a charge of −1, it has 4 O at 1.73 to 1.82 Å, where V had 4 O at 1.65 to 1.76 Å, and lies 0.4 Å off the site, and 2 O atoms have moved 0.6 to 0.8 Å off their sites.", "At a charge of 0, HSE06 leaves a force of 0.9 eV/Å, net of any in the perfect cell, on an atom, so that state might gain up to some tenths of an eV by relaxing.", "In the study in r²SCAN, the last electron at a charge of −1 is bound hardly more deeply, if at all, than one that traps itself in the perfect crystal, which gains 0.58 eV with its self-interaction avoided. So it may belong or pass to the host, and that charge may not be stable. In such a compound of V, HSE06's gap may be too wide as well as too narrow, and the levels' depths err with it."], "on_the_method": {"known_error": "Twenty donors' levels were 0.13 eV from measured ones on average, but the eight deeper than 0.1 eV were 0.3 off and the worst 1.2."}}, "run_times": {"this_property": ["Our DFT code, HSE06 single point with band energies (24 atoms, 16 k-points, bands at 2 k-points): 61 s on 16 vCPUs (Intel Xeon).", "Our DFT code, r²SCAN single point with band energies (24 atoms, 60 k-points, bands at 4 k-points): 9 s on 16 vCPUs (Intel Xeon).", "Our DFT code, r²SCAN DFPT Γ-point phonons, permittivity and Born charges with their ground state (24 atoms, 24 k-points, further k-points of its own for the field's response): 54 s on 16 vCPUs (Intel Xeon).", "pydefect, finite-size charge corrections, 12 runs: 2 to 3 s each on 4 vCPUs, summing to 25 s.", "Its runs, timed or not, include those on the perfect crystal, and the semilocal search for the defect's structures."]}}